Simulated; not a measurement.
{"formula": "CsRbRu2O8", "space_group": "C2/m", "property": "effective masses", "method": {"name": "r²SCAN without spin–orbit coupling or phonons, as the bare bands' conductivity masses, averaged over each edge's carriers at 300 K", "program": "The DFT code and BoltzTraP2 26.3.1"}, "notes": ["A carrier's mass is the harmonic mean over directions.", "The distance to the next band is the least at one k-point, among the states within 0.1 eV of the edge.", "The moments are held in their order, which a real crystal may have lost at 300 K. Another order, even of nearly the same energy, can halve or double a heavy mass.", "Values are capped at 50 mₑ. A heavier mass is only rough, and the interpolation's noise can make it far too light.", "The remaining notes are on the crystal's structure and ground state.", "r²SCAN can choose the wrong magnetic order, or give one to a crystal that really has none."], "caution": "Some of these results are doubtful; see the notes after them.", "values": {"electron_mass_mₑ": 14, "electron_masses_by_direction_mₑ": {"at 14° from the normal to the ab plane": 8.8, "along b": 12, "at 14° from a": "over 50"}, "electron_density_of_states_mass_mₑ": 13, "effective_density_of_conduction_states_at_300_K_per_cm3": 1.1e+21, "distance_to_the_next_conduction_band_of_its_spin_eV": 0.04, "hole_mass_mₑ": 18, "hole_masses_by_direction_mₑ": {"along b": 7.4, "at 16° from c": "over 50", "at 16° from the normal to the bc plane": "over 50"}, "hole_density_of_states_mass_mₑ": 15, "effective_density_of_valence_states_at_300_K_per_cm3": 1.4e+21, "distance_to_the_next_valence_band_of_its_spin_eV": 0.0}, "structure": {"cell": {"a": 10.639, "b": 6.052, "c": 8.061, "beta": 115.69}, "sites": [["Cs", "2a", 0, 0, 0], ["Rb", "2d", 0, 0.5, 0.5], ["Ru", "4i", 0.2358, 0, 0.7112], ["O", "4i", 0.1476, 0, 0.4733], ["O", "4i", 0.4146, 0, 0.7918], ["O", "8j", 0.1911, 0.2372, 0.7911]], "relaxed_in": "r²SCAN", "starting_structure": "a calculated one from the Alexandria database"}, "ground_state": {"method": "r²SCAN", "program": "dft", "energy_above_hull_meV_per_atom": 16, "magnetic_order": "antiferromagnetic"}, "notes_on_the_results": {"notes": ["Electrons: 8.75 mₑ at 14° from the normal to the ab plane, 11.5 along b and 96 at 14° from a, with a harmonic mean of 14.2. Their density-of-states mass, with all bands and valleys, is 12.5 mₑ. At the edge's own wavevector, the next band of its spin lies 0.18 eV higher. Among the states within 0.1 eV of the edge, that vertical distance falls to about 0.04 eV.", "Holes: 7.42 mₑ along b, 59 at 16° from c and 70 at 16° from the normal to the bc plane, with a harmonic mean of 18.1. Their density-of-states mass, with all bands and valleys, is 14.6 mₑ. At the edge's own wavevector, the next band of its spin lies 0.05 eV lower. Among the states within 0.1 eV of the edge, that vertical distance falls to zero.", "The gap of these bands, 0.17 eV, is well under HSE06's, 1.57, but HSE06 can overstate the gaps of such compounds, so either may be the nearer.", "The real crystal may be a metal, without these band edges.", "The magnetic cell is twice as large as the crystal's primitive cell. That folds the bands, so the next band can be the same one, brought from another wavevector.", "The remaining notes are on the crystal's structure and ground state.", "Without a U, the gap in r²SCAN of a compound with moments on an open d shell can be several times too narrow.", "The ground state leaves out spin–orbit coupling, which is strong on Ru, and can change or remove the moments, and with them the order and any gap."], "on_the_method": {"known_error": "We have no test on magnets or on bands as narrow as its electrons' and holes', whose masses depend strongly on the functional, and whose real carriers often hop as small polarons."}}, "run_times": {"this_property": ["r²SCAN single point with band energies, 6 runs (24 atoms, 200 k-points, spin-polarised): from 29 s (bands at 1 k-point) to 3.2 min (bands at 320 k-points) on 16 vCPUs (Intel Xeon), summing to 8.8 min.", "BoltzTraP2, band interpolation and Boltzmann transport (24 atoms, 12 bands, 209 irreducible k-points): 7 s on 4 vCPUs (AMD EPYC).", "Together these used 2.4 vCPU-hours."]}}